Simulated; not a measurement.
{"formula": "AgAuTe", "space_group": "C2/m", "property": "optical response and colour of a metal", "method": {"name": "r²SCAN+rVV10", "program": "dft", "known_error": "In our tests on 21 metals, its reflectance near 633 nm missed the measured one by 4 percentage points in the median, but by 19 to 28 in copper, TiN and AuAl₂, and in an earlier test by 38 in VN."}, "notes": ["The spectrum is that of independent particles, without local fields or spin–orbit coupling. The free electrons' damping isn't calculated, but taken as 0.1 eV. The transitions between bands are smeared by 0.1 eV, and their lifetimes, which would smooth peaks and dips, are left out.", "A reflectance is a flat surface's at normal incidence, and the colour is that of its mirror reflection in daylight. They and ε are means over polarisations. The film is free-standing and has that mean ε, and the sunlight is AM1.5G. The sphere is far smaller than the wavelength, and a value for a range is a mean over photon energy.", "The lowest plasmon is taken as the first energy at which ε₁ rises through zero with an ε₂ under 2, or under 5 if that zero is sharp. The strongest peak of energy loss can lie far higher. Over 8 eV ε₁ often grazes zero, so the plasmon can be many eV wide, and another zero could have counted. Its energy hasn't been tested against measurement."], "structure": {"cell": {"a": 7.625, "b": 6.922, "c": 5.579, "beta": 99.86}, "sites": [["Ag", "4i", 0.0503, 0, 0.2596], ["Au", "4e", 0.25, 0.25, 0], ["Te", "4i", 0.3185, 0, 0.6746]], "relaxed_in": "r²SCAN+rVV10", "starting_structure": "a calculated one from the Alexandria database"}, "values": {"unscreened_plasma_energy_of_free_electrons_eV": 2.07, "least_unscreened_plasma_energy_over_polarisations_eV": 1.9, "polarisation_of_plasmon_and_onset": "in the direction in which the crystal conducts best", "lowest_plasmon_eV": 11.32, "interband_onset_eV": null, "reflectance_percent": {"450 nm": 42, "550 nm": 40, "633 nm": 41, "650 nm": 42}, "permittivity_at_633_nm": {"ε1": 14, "ε2": 12}, "interband_ε2": {"0.5 eV": 5.1, "0.75 eV": 3.9, "1 eV": 2.4, "1.25 eV": 2.0, "1.5 eV": 4.9, "2 eV": 11, "3 eV": 15, "5 eV": 8.6}, "colour_CIELAB": {"L*": 70, "a*": -1, "b*": -2, "C*": 2}, "sunlight_absorbed_by_an_opaque_piece_percent": 62, "daylight_through_a_10_nm_film_percent": 31, "width_of_hyperbolic_range_eV": 0.0, "absorption_of_a_small_sphere_in_water_um2_per_um3": {"400 to 700 nm": 8.9, "700 to 1350 nm": 1.8}, "mean_interband_ε2_from_800_to_2500_nm": 3.3}, "ground_state": {"method": "r²SCAN+rVV10", "program": "dft", "energy_above_hull_meV_per_atom": 21, "magnetic_order": "none"}, "notes_on_the_results": {"notes": ["The free electrons' plasma energy is 2.07 eV (2.3 nearly perpendicular to the bc plane, 2.0 at 3° from c and 1.9 along b). The plasmon is given for light polarised in the direction in which the crystal conducts best. That polarisation's ε₁ first rises through zero at 0.70 eV, but with an ε₂ of 5.5 that is too damped to count as a plasmon. The lowest zero that is sharp, or has little loss, is the plasmon at 11.32 eV.", "Up to 8 eV, the mean ε₂ of the transitions between bands has a local peak of 15 at 2.6 eV. For light polarised in the direction in which the crystal conducts best, the ε₂ of the transitions between bands is already over 1 at 0.3 eV, the lowest energy that is looked at, so no onset is given. A clear window, in which it stays under 1 just above the plasmon, is looked for only where the plasmon lies under 5 eV.", "At 633 nm, depending on the polarisation, the reflectance runs from 35 to 45%, a contrast of 9 points by the unrounded values.", "Between 0.5 and 5 eV, a small sphere of it in water absorbs with its most prominent peak at 0.65 eV, where its cross-section for each volume is 5.2 μm² per μm³ and ε is −1.9 + 6.2i for the polarisation that absorbs most. By 5 eV that cross-section has risen further, to 62. The sphere's plasmon needs ε₁ near −3.5 and a small ε₂.", "From 3.74 eV to 4.73 eV, ε₁ is negative for one polarisation and positive for another, and that is the widest of several such stretches. But to count as hyperbolic it has to be larger in size than ε₂ in both, and no such range is 0.05 eV wide. Within that stretch it comes nearest at 4.24 eV, where ε is −2.4 + 12i along b and 2.3 + 11i at 38° from a.", "r²SCAN+rVV10 puts the filled d bands of Ag and Au too high, so any transitions from them begin too low, in a true metal by some tenths of an eV.", "The remaining notes are on the crystal's structure and ground state.", "The crystal's relaxation began in space group P2_1/c with 12 atoms in the primitive cell, and ended within 0.03 Å of the higher symmetry of space group C2/m."]}, "run_times": {"this_property": ["r²SCAN+rVV10 single point with independent-particle optics (6 atoms, 500 k-points, 41 empty bands): 24 min on 16 vCPUs (AMD EPYC)."]}}